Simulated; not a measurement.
{"material": "amorphous Si₆₉Mg₃₁ oxynitride with 50% N", "family": "silicate glasses and oxynitrides", "design": {"base": "Si", "second": "Mg", "second_percent": 31, "third": null, "third_percent": 0, "fourth": null, "fourth_percent": 0, "nitrogen": 50}, "nominal_atomic_percent": {"Mg": 13.18, "N": 28.74, "O": 28.74, "Si": 29.34}, "method": "One cell of this glass, which learned potentials quenched from the melt and DFT then relaxed. One cell's values scatter about the glass's. Springs kept the hot anions from pairing. So fast a quench leaves more disorder than a real glass has, and the composition may really crystallise or unmix. VASP then calculated the cells in r²SCAN+rVV10 at one k-point, without spin. A cell counts as relaxed if no force is over 0.15 eV/Å. A learned potential proposes how the ions follow a strain or a field, and directions in which it slides are pinned. That can leave one cell's modulus a fifth too high. The moduli are Voigt's averages, an upper bound. Neighbours are counted within 1.32 times the cation's usual distance to its three nearest anions, and their means are over the cations. The mean bond length averages each kind of bond's median. The formation energy is from the elements' crystals and molecules, whose runs had their own cutoff and k-meshes, with no correction. The electrons' responses are plain r²SCAN's. The spectrum is of independent electrons on a finer mesh, with the empty bands raised by HSE06's shift. Tauc's line is fitted where α is 30,000 to 200,000 per cm, and no gap is given where it ends well below the cells' lowest transitions. The index is at 633 nm, from ε∞ in a finite field, with that spectrum's dispersion.", "check_against_measurements": {"summary": "Against measurements on dense films and bulk glasses of oxides and oxynitrides, this method's mean error, and its root-mean-square error in a change, were: density 1% low and 5% (45 cases); Young's modulus 18% low and 21% (29 cases); index 1% high and 3% (34 cases); dielectric constant κ 3% low and 37% (76 cases); Tauc gap 13% low and 23% (31 cases, and 1 with no value). Over amorphous materials of all sorts, they were 1% high and 2% for 50 bond lengths, and 1% high and 13% for 53 coordination numbers. No formation energy or thermal conductivity was compared.", "properties": {"density": {"bar": "met", "least_change_taken_as_resolved": "12%"}, "Young's modulus": {"bar": "missed, with an error in a change of 21% (23% among films), against a bar of 11% and 64% for predicting no change", "least_change_taken_as_resolved": "26%"}, "refractive index": {"bar": "missed, with an error in a change of 4.1% among films, against a bar of 3.5% and 19% for predicting no change", "least_change_taken_as_resolved": "7%"}, "dielectric constant κ": {"bar": "missed, with an error in a change of 37% (45% among films), against a bar of 15% and 90% for predicting no change", "least_change_taken_as_resolved": "45%"}, "Tauc gap": {"bar": "missed, with an error in a change of 23%, against a bar of 9% and 39% for predicting no change", "least_change_taken_as_resolved": "26%"}, "mean bond length": {"bar": "missed, with an error in a change of 2.7% among films, against a bar of 2% and 22% for predicting no change", "least_change_taken_as_resolved": "4%"}, "mean coordination number": {"bar": "missed, with an error in a change of 13% (15% among films), against a bar of 10% and 69% for predicting no change", "least_change_taken_as_resolved": "17%"}}}, "atoms_in_the_cell": {"Mg": 13, "N": 28, "O": 29, "Si": 29}, "density_g_per_cm3": 2.921, "youngs_modulus_gpa": 157.854, "mean_coordination": 4.238, "mean_bond_length_angstrom": 1.831, "formation_energy_ev_per_atom": -2.037, "static_dielectric_constant": 9.64, "refractive_index": 1.803, "tauc_gap_ev": 4.893, "bulk_modulus_gpa": 116.383, "shear_modulus_gpa": 61.955, "electronic_dielectric_constant": 3.183, "hse06_gap_between_levels_at_gamma_ev": 4.578, "failures": [], "structure_from_the_learned_potential": {"cubic_cell_side_angstrom": 10.427, "positions_angstrom": {"Mg": [[2.183, 5.779, 8.58], [9.38, 5.839, 7.891], [0.851, 1.624, 4.747], [4.819, 1.187, 7.864], [4.069, 8.389, 7.397], [1.909, 2.664, 7.573], [2.721, 8.201, 9.914], [8.731, 7.359, 5.581], [4.402, 3.969, 3.464], [8.24, 4.343, 9.888], [9.318, 3.156, 2.46], [4.561, 4.066, 6.63], [5.272, 6.83, 9.673]], "N": [[4.064, 9.593, 2.776], [3.781, 7.153, 1.028], [0.271, 2.936, 6.233], [4.344, 1.273, 0.973], [6.64, 3.544, 5.896], [9.69, 7.935, 3.861], [1.325, 5.312, 4.829], [4.245, 5.658, 5.082], [10.253, 8.32, 1.123], [3.573, 2.223, 6.504], [4.039, 10.106, 9.18], [10.054, 3.447, 0.512], [1.171, 9.906, 3.006], [4.142, 4.298, 0.594], [6.012, 8.44, 8.606], [8.362, 1.452, 6.931], [1.798, 5.37, 0.107], [5.766, 0.704, 5.974], [2.741, 5.176, 2.825], [0.015, 5.586, 2.234], [5.271, 8.282, 5.741], [4.334, 1.932, 3.72], [6.439, 0.855, 2.102], [2.289, 2.115, 9.905], [6.997, 6.158, 4.684], [10.073, 0.042, 5.201], [7.845, 9.193, 6.594], [9.556, 6.018, 10.001]], "O": [[8.621, 8.425, 9.228], [0.779, 5.147, 7.492], [8.112, 4.353, 3.538], [0.108, 0.795, 0.654], [9.193, 5.132, 5.754], [2.609, 7.768, 4.132], [6.532, 5.413, 10.179], [5.969, 4.868, 2.343], [5.699, 8.827, 0.79], [2.2, 8.75, 7.062], [9.049, 0.004, 2.725], [4.963, 2.53, 9.252], [10.185, 7.499, 6.867], [0.651, 3.125, 3.327], [2.166, 9.872, 0.497], [8.073, 6.686, 2.062], [6.554, 0.514, 9.801], [0.084, 2.044, 8.642], [5.47, 7.315, 3.138], [3.231, 4.144, 8.312], [0.84, 8.016, 9.143], [7.684, 6.664, 7.411], [6.757, 3.039, 0.603], [3.638, 6.981, 8.66], [7.771, 1.688, 4.274], [8.732, 3.895, 8.105], [10.261, 9.976, 7.749], [2.929, 0.047, 4.988], [6.983, 9.599, 4.104]], "Si": [[0.716, 8.597, 7.529], [3.185, 0.642, 10.324], [6.402, 9.503, 5.639], [7.572, 0.412, 3.245], [1.1, 4.695, 3.236], [5.813, 4.406, 0.751], [4.723, 8.2, 1.968], [4.736, 0.768, 2.55], [5.61, 9.578, 9.735], [10.06, 9.569, 3.825], [7.54, 8.149, 8.005], [0.372, 4.619, 6.037], [6.017, 1.527, 0.544], [3.609, 3.332, 9.684], [0.21, 5.099, 0.531], [4.087, 1.262, 5.257], [0.498, 2.148, 10.229], [7.114, 1.907, 5.795], [3.075, 5.612, 1.156], [9.671, 7.173, 2.389], [2.764, 6.149, 4.361], [5.424, 6.923, 4.796], [7.691, 4.65, 5.201], [9.486, 2.629, 7.471], [0.715, 9.841, 1.335], [7.224, 5.735, 3.024], [9.162, 10.357, 6.598], [2.675, 9.385, 3.768], [9.847, 7.69, 9.992]]}}, "structure_relaxed_by_dft": {"cubic_cell_side_angstrom": 10.413, "positions_angstrom": {"Mg": [[2.192, 5.759, 8.57], [9.371, 5.825, 7.879], [0.837, 1.63, 4.729], [4.814, 1.182, 7.857], [4.067, 8.379, 7.386], [1.897, 2.653, 7.564], [2.727, 8.2, 9.888], [8.729, 7.336, 5.58], [4.402, 3.955, 3.484], [8.221, 4.341, 9.877], [9.294, 3.199, 2.458], [4.55, 4.059, 6.626], [5.28, 6.827, 9.646]], "N": [[4.077, 9.567, 2.774], [3.78, 7.143, 1.026], [0.257, 2.93, 6.219], [4.333, 1.255, 0.976], [6.617, 3.543, 5.886], [9.671, 7.92, 3.865], [1.323, 5.303, 4.824], [4.239, 5.654, 5.087], [10.234, 8.305, 1.123], [3.563, 2.218, 6.498], [4.03, 10.081, 9.175], [10.029, 3.442, 0.506], [1.178, 9.878, 3.0], [4.138, 4.288, 0.595], [6.004, 8.437, 8.578], [8.349, 1.448, 6.923], [1.799, 5.343, 0.107], [5.755, 0.706, 5.976], [2.744, 5.171, 2.824], [0.009, 5.576, 2.229], [5.245, 8.294, 5.722], [4.338, 1.922, 3.719], [6.444, 0.87, 2.072], [2.28, 2.11, 9.903], [6.978, 6.162, 4.708], [10.073, 0.042, 5.203], [7.84, 9.175, 6.573], [9.546, 6.01, 9.979]], "O": [[8.61, 8.42, 9.213], [0.786, 5.128, 7.487], [8.08, 4.381, 3.526], [0.098, 0.782, 0.642], [9.181, 5.131, 5.746], [2.614, 7.753, 4.123], [6.527, 5.422, 10.176], [5.937, 4.873, 2.348], [5.716, 8.799, 0.782], [2.204, 8.753, 7.056], [9.053, 0.003, 2.726], [4.962, 2.5, 9.277], [10.178, 7.48, 6.864], [0.651, 3.12, 3.31], [2.156, 9.851, 0.5], [8.055, 6.688, 2.054], [6.551, 0.517, 9.775], [0.089, 2.043, 8.626], [5.514, 7.282, 3.123], [3.244, 4.124, 8.304], [0.847, 8.001, 9.137], [7.678, 6.65, 7.404], [6.756, 3.054, 0.598], [3.642, 6.966, 8.644], [7.757, 1.687, 4.27], [8.714, 3.893, 8.094], [10.248, 9.96, 7.746], [2.935, 0.035, 4.984], [6.96, 9.604, 4.086]], "Si": [[0.719, 8.583, 7.525], [3.175, 0.632, 10.314], [6.394, 9.5, 5.626], [7.565, 0.421, 3.221], [1.1, 4.693, 3.228], [5.802, 4.411, 0.758], [4.733, 8.182, 1.959], [4.748, 0.765, 2.547], [5.613, 9.564, 9.719], [10.053, 9.551, 3.832], [7.533, 8.142, 7.988], [0.371, 4.609, 6.026], [5.99, 1.548, 0.512], [3.596, 3.321, 9.686], [0.207, 5.091, 0.526], [4.083, 1.255, 5.252], [0.489, 2.143, 10.218], [7.098, 1.909, 5.792], [3.074, 5.602, 1.155], [9.653, 7.163, 2.39], [2.761, 6.136, 4.362], [5.409, 6.921, 4.807], [7.675, 4.647, 5.19], [9.469, 2.625, 7.46], [0.702, 9.822, 1.337], [7.163, 5.787, 3.031], [9.153, 10.343, 6.592], [2.683, 9.368, 3.758], [9.83, 7.681, 9.981]]}}, "run_times": ["melt and quench on the learned potential PET-MAD-S 1.6 (with VASP's single points, to correct its pressure), 6 runs (99 to 103 atoms): 4,529 to 5,302 s each on 4 vCPUs (AMD EPYC).", "r²SCAN+rVV10 relaxation in VASP, 6 runs (99 to 103 atoms): 238 to 382 s each on 16 vCPUs (AMD EPYC, Intel Xeon).", "r²SCAN response to a field in VASP, 4 runs (99 to 103 atoms): 469 to 828 s each on 16 vCPUs (AMD EPYC, Intel Xeon).", "r²SCAN+rVV10 force constants in VASP, 4 runs (99 to 103 atoms): 369 to 522 s each on 16 vCPUs (AMD EPYC, Intel Xeon).", "r²SCAN+rVV10 elastic constants in VASP, 6 runs (99 to 103 atoms): 440 to 801 s each on 16 vCPUs (AMD EPYC, Intel Xeon).", "HSE06 levels in VASP, 4 runs (99 to 103 atoms): 97 to 119 s each on 16 vCPUs (AMD EPYC, Intel Xeon).", "r²SCAN optical spectrum in VASP, 4 runs (99 to 103 atoms): 478 to 696 s each on 16 vCPUs (AMD EPYC)."]}